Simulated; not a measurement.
{"material": "amorphous SiO₂/largely crystalline HfO₂ with an oxide layer of 50% Ga and 50% Tc", "family": "dipole layers between amorphous silica and largely crystalline hafnia", "design": {"dopant": "Ga", "codopant": "Tc", "share": 50}, "added_cations_1e14_per_cm2": {"Ga": 3.63, "Tc": 3.63}, "method": "Learned potentials made this structure. NEP89 quenched the two films, and PET-MAD relaxed them, and then, with every mass set to 25 u, melted the middle of the stack at 5000 K, held it at 3200 K for 4.5 ps, cooled it to 1400 K in 9 ps and then to 100 K, and relaxed it. r²SCAN at 500 eV (PAW, Γ point, dipole correction) then relaxed it for up to 12 steps, towards 0.12 eV/Å. Atoms tagged 0 stayed where the potentials put them, and those tagged 2 moved as one body. The undoped stacks' and crystalline oxides' values were calculated beforehand in the DFT code, with the same PAW files. A threshold shift is the vacuum step of a blank, which is the same stack with a layer of HfO₂, less this stack's. In trials with Tc alone, no chain of bonds joined the silica to the hafnia in 8 of 11 cells. The shift of such a cell is that of two separate faces with the oxide between them, and not of a bonded gate stack.", "check_against_measurements": "This method missed its check: for six elements, differences between mean shifts were 0.32 V off, where 0.25 was allowed and predicting no change gives 0.44. That supports a large change's direction, and not its size. The other quantities are unchecked. No measured shift was compared for Ga. No measured shift was compared for Tc.", "limits": "There is no silicon channel, gate metal or fixed charge, and the layer was put at the interface by hand. The potentials have no explicit long-range electrostatics. PET-MAD's energies favour large dipoles more than r²SCAN's do, so it probably exaggerates differences between layers. The slab's free faces can set its gap. The melt's height is fixed by an assumed volume for each oxide, which the added thickness mostly repeats.", "note": "This is one small glass. Its step scatters from glass to glass by 0.6 to 1.2 V, depending on the layer, so only the mean of many is a prediction. A state's shares are as the DFT code divides it among the atoms, and another division would give other shares.", "zero_of_the_shifts": "The blank only adds HfO₂ to HfO₂, which should shift nothing, yet its vacuum step lies 0.26 ± 0.05 V from that of the stack with no layer, for an unknown cause. So the zero of these shifts is unsure by about that much, and those from the blank were mostly more negative than the measured ones. This layer's mean shift is negative from the blank and positive from the stack with no layer, so the calculation doesn't show which way it moves a threshold.", "threshold_shift_of_all_cells_V": {"mean": -0.066, "standard_error": 0.079, "cells": 108, "mean_from_the_stack_with_no_layer": 0.228}, "r2SCAN": {"vacuum_step_hafnia_less_silica_eV": -0.331, "slab_gap_eV": 0.357, "highest_filled_state_shares": {"O": 0.96, "Si": 0.0, "Hf": 0.04, "Ga": 0.0, "Tc": 0.0}, "lowest_empty_state_shares": {"O": 0.49, "Si": 0.01, "Hf": 0.01, "Ga": 0.0, "Tc": 0.49}, "threshold_shift_V": -1.087, "largest_force_left_eV_per_angstrom": 0.248, "dopants": {"Ga": {"effective_coordination_number": 3.96, "oxygen_bond_angstrom": 1.853, "share_of_its_oxygens_on_Si": 0.69, "share_of_its_oxygens_on_Hf": 0.38}, "Tc": {"effective_coordination_number": 3.85, "oxygen_bond_angstrom": 1.729, "share_of_its_oxygens_on_Si": 0.06, "share_of_its_oxygens_on_Hf": 0.31}}, "Si_O_Si_bridges": 41, "oxygens_on_one_Si": 14, "O_O_bonds": 0}, "structure_from_the_learned_potentials": {"cell_angstrom": [10.5, 10.5, 31.0], "elements": "O O O O O O Si O O O O O Si Si O O Si O O Si O O Si Si O O O Si O Si Si O O O O O Si O O O Si O O Si Si Si O Si Si Si Si Si O O Si Si O O O O O Si O O Si O O O O O O O Hf O Hf Hf O Hf Hf Hf O Hf O O O O O O O Hf Hf O Hf Hf O O O O Hf O O O Hf O O O O Hf O O O O O Hf O O O Hf Hf Hf O Hf O O O Hf Hf O O O O O O O O O O Hf Hf O O O Hf O O O O Ga O Ga O O Ga O Tc O Tc Ga O O O O O O O Tc O O O O Tc O", "tags": "1101110100001111010000111111010101100110101000101111100111111001100000012111212122221221212121112122112121121112211121111222212211221222212111221111111111111111111111111111", "positions_angstrom": [[10.15, 4.774, 10.975], [2.895, 8.348, 14.737], [5.738, 10.232, 6.559], [5.081, 2.038, 14.666], [8.046, 5.817, 16.71], [4.88, 1.639, 10.426], [6.43, 6.566, 7.787], [1.796, 5.607, 12.079], [1.25, 0.537, 7.672], [0.655, 1.933, 5.552], [3.642, 8.702, 6.997], [6.142, 5.999, 9.309], [6.045, 3.293, 14.806], [4.104, 8.41, 10.655], [10.031, 1.398, 9.365], [7.139, 1.008, 11.52], [0.728, 7.141, 8.188], [2.226, 1.726, 9.782], [9.621, 7.134, 5.641], [8.644, 1.46, 8.526], [10.139, 5.967, 7.945], [3.02, 0.403, 5.879], [1.123, 0.78, 15.748], [8.596, 0.752, 12.191], [8.158, 8.264, 13.376], [6.298, 3.585, 11.128], [8.124, 7.561, 10.709], [1.781, 4.487, 13.299], [0.461, 9.756, 5.446], [6.593, 7.02, 10.579], [0.999, 1.764, 8.708], [5.731, 8.397, 10.666], [2.16, 6.698, 7.536], [0.936, 6.982, 9.819], [6.276, 6.11, 11.864], [4.944, 6.432, 7.073], [1.363, 0.512, 6.055], [7.482, 2.322, 9.302], [9.243, 9.863, 11.612], [7.773, 0.113, 8.3], [3.602, 0.823, 9.875], [8.379, 9.39, 6.13], [8.228, 4.469, 12.651], [7.14, 9.61, 7.187], [4.124, 10.233, 6.936], [3.674, 7.267, 7.708], [5.315, 9.236, 14.117], [10.28, 2.947, 6.536], [0.539, 6.172, 11.193], [8.945, 8.267, 11.957], [3.752, 9.104, 13.564], [6.662, 4.618, 12.287], [5.15, 2.186, 17.33], [0.056, 8.493, 7.592], [9.87, 8.713, 6.14], [6.441, 2.103, 10.545], [3.274, 0.124, 13.259], [10.268, 7.317, 12.081], [5.782, 4.461, 16.038], [0.222, 3.944, 13.389], [9.424, 2.165, 12.014], [9.252, 5.818, 6.589], [8.962, 2.128, 7.074], [3.372, 9.857, 10.508], [9.624, 3.797, 12.206], [9.746, 4.379, 5.945], [3.961, 7.389, 9.303], [6.796, 8.162, 7.85], [7.65, 5.815, 6.994], [4.055, 0.388, 8.43], [0.745, 3.134, 7.852], [3.683, 8.123, 12.216], [5.171, 6.627, 24.024], [9.604, 9.323, 18.01], [7.118, 9.223, 14.755], [6.937, 0.537, 21.171], [5.17, 2.743, 25.497], [3.269, 0.96, 21.177], [3.421, 4.039, 25.127], [10.346, 2.658, 21.376], [1.671, 2.744, 25.499], [6.922, 9.29, 25.124], [10.421, 0.26, 23.738], [6.921, 2.79, 23.542], [5.722, 9.191, 20.564], [5.174, 7.995, 25.495], [5.171, 10.436, 25.549], [8.495, 2.308, 17.515], [3.419, 2.788, 23.542], [9.068, 7.504, 17.743], [3.421, 9.29, 25.124], [8.705, 6.693, 21.844], [6.919, 4.039, 25.127], [5.842, 8.54, 18.594], [5.147, 1.146, 21.879], [2.485, 1.704, 15.593], [3.421, 0.262, 23.735], [4.009, 4.451, 17.693], [8.669, 6.626, 24.025], [10.424, 8.04, 23.538], [1.561, 1.674, 21.884], [8.213, 9.474, 21.433], [10.421, 9.287, 25.126], [7.52, 7.614, 19.285], [3.422, 5.512, 23.738], [10.302, 1.343, 19.791], [5.166, 6.787, 17.379], [1.671, 6.626, 24.022], [3.282, 1.392, 19.292], [7.149, 8.195, 16.63], [5.164, 4.017, 21.561], [8.672, 7.994, 25.496], [8.671, 10.436, 25.554], [6.782, 1.218, 17.764], [2.121, 6.306, 17.508], [1.249, 2.648, 17.977], [10.422, 2.787, 23.545], [7.087, 7.795, 21.397], [9.604, 9.988, 19.87], [3.588, 1.022, 17.436], [9.611, 3.884, 19.158], [5.172, 1.376, 24.024], [3.422, 8.039, 23.54], [1.671, 5.185, 25.55], [5.171, 5.186, 25.551], [0.001, 6.558, 20.933], [1.671, 1.376, 24.026], [8.672, 2.745, 25.5], [0.201, 8.565, 20.526], [10.31, 4.483, 16.643], [8.667, 5.185, 25.553], [6.92, 5.512, 23.737], [10.105, 6.438, 18.974], [6.925, 8.04, 23.539], [1.671, 7.994, 25.494], [6.924, 0.264, 23.737], [1.672, 10.435, 25.552], [3.491, 7.773, 21.383], [10.42, 4.04, 25.129], [7.597, 2.97, 15.015], [5.771, 4.286, 13.572], [6.59, 2.242, 19.805], [8.673, 1.377, 24.028], [10.419, 5.512, 23.739], [8.298, 0.439, 13.779], [10.322, 1.753, 15.974], [2.778, 3.255, 13.042], [8.613, 1.506, 15.28], [7.895, 4.249, 21.286], [1.346, 8.768, 15.544], [1.839, 6.796, 21.842], [6.176, 5.084, 19.273], [3.433, 1.812, 13.91], [3.001, 5.324, 19.941], [3.529, 5.858, 18.437], [0.593, 10.204, 14.67], [10.132, 3.123, 17.755], [1.007, 5.791, 16.016], [6.278, 6.731, 14.646], [8.589, 1.559, 21.85], [5.086, 10.164, 17.682], [0.17, 7.428, 16.102], [7.45, 10.494, 19.208], [2.06, 5.204, 14.736], [7.454, 0.282, 16.113], [6.446, 3.917, 20.492], [0.336, 4.519, 21.132], [2.939, 9.592, 21.094], [4.128, 7.519, 19.322], [5.268, 6.896, 21.88], [6.421, 6.136, 16.196], [1.796, 10.248, 16.89]]}, "structure_after_r2SCAN": {"cell_angstrom": [10.5, 10.5, 31.0], "elements": "O O O O O O Si O O O O O Si Si O O Si O O Si O O Si Si O O O Si O Si Si O O O O O Si O O O Si O O Si Si Si O Si Si Si Si Si O O Si Si O O O O O Si O O Si O O O O O O O Hf O Hf Hf O Hf Hf Hf O Hf O O O O O O O Hf Hf O Hf Hf O O O O Hf O O O Hf O O O O Hf O O O O O Hf O O O Hf Hf Hf O Hf O O O Hf Hf O O O O O O O O O O Hf Hf O O O Hf O O O O Ga O Ga O O Ga O Tc O Tc Ga O O O O O O O Tc O O O O Tc O", "tags": "1101110100001111010000111111010101100110101000101111100111111001100000012111212122221221212121112122112121121112211121111222212211221222212111221111111111111111111111111111", "positions_angstrom": [[10.071, 4.778, 10.989], [2.722, 8.245, 14.678], [5.738, 10.232, 6.559], [4.918, 1.964, 14.563], [7.838, 5.625, 16.73], [4.86, 1.644, 10.418], [6.43, 6.566, 7.787], [1.728, 5.574, 12.092], [1.25, 0.537, 7.672], [0.655, 1.933, 5.552], [3.642, 8.702, 6.997], [6.142, 5.999, 9.309], [5.882, 3.209, 14.659], [4.077, 8.398, 10.646], [10.031, 1.399, 9.366], [7.094, 1.035, 11.514], [0.728, 7.141, 8.188], [2.22, 1.722, 9.781], [9.621, 7.134, 5.641], [8.644, 1.46, 8.526], [10.139, 5.967, 7.945], [3.02, 0.403, 5.879], [0.959, 0.66, 15.675], [8.541, 0.746, 12.193], [8.073, 8.225, 13.294], [6.278, 3.619, 11.028], [8.105, 7.56, 10.656], [1.691, 4.447, 13.299], [0.461, 9.756, 5.446], [6.57, 7.03, 10.565], [0.999, 1.764, 8.708], [5.706, 8.404, 10.685], [2.16, 6.698, 7.536], [0.922, 6.963, 9.821], [6.24, 6.124, 11.85], [4.944, 6.432, 7.073], [1.363, 0.512, 6.055], [7.478, 2.319, 9.286], [9.189, 9.87, 11.582], [7.773, 0.113, 8.3], [3.592, 0.818, 9.87], [8.379, 9.39, 6.13], [8.135, 4.45, 12.663], [7.14, 9.61, 7.187], [4.124, 10.233, 6.936], [3.674, 7.267, 7.708], [5.173, 9.092, 14.105], [10.28, 2.947, 6.536], [0.491, 6.162, 11.191], [8.911, 8.27, 11.908], [3.616, 8.997, 13.534], [6.59, 4.615, 12.227], [4.92, 2.081, 17.278], [0.056, 8.493, 7.592], [9.87, 8.713, 6.14], [6.417, 2.114, 10.509], [3.145, 0.02, 13.239], [10.236, 7.333, 12.061], [5.644, 4.385, 15.897], [0.115, 3.972, 13.416], [9.373, 2.162, 12.035], [9.252, 5.818, 6.589], [8.962, 2.128, 7.074], [3.368, 9.854, 10.506], [9.542, 3.799, 12.218], [9.746, 4.379, 5.945], [3.961, 7.389, 9.303], [6.796, 8.162, 7.85], [7.65, 5.815, 6.994], [4.055, 0.388, 8.43], [0.745, 3.134, 7.852], [3.594, 8.046, 12.169], [5.081, 6.429, 23.967], [9.418, 9.117, 17.979], [7.0, 9.125, 14.68], [6.848, 0.39, 21.113], [5.08, 2.545, 25.441], [3.174, 0.77, 21.168], [3.33, 3.841, 25.071], [10.266, 2.397, 21.322], [1.581, 2.545, 25.443], [6.832, 9.092, 25.068], [10.331, 0.062, 23.682], [6.83, 2.591, 23.486], [5.524, 8.923, 20.551], [5.083, 7.797, 25.438], [5.08, 10.237, 25.493], [8.286, 2.18, 17.34], [3.328, 2.59, 23.486], [8.92, 7.302, 17.671], [3.33, 9.091, 25.068], [8.628, 6.513, 21.788], [6.828, 3.841, 25.07], [5.656, 8.42, 18.616], [5.073, 0.934, 21.818], [2.312, 1.588, 15.535], [3.33, 0.063, 23.679], [3.582, 4.438, 17.184], [8.578, 6.427, 23.968], [10.334, 7.841, 23.482], [1.479, 1.468, 21.858], [8.052, 9.273, 21.336], [10.331, 9.089, 25.07], [7.303, 7.396, 19.196], [3.332, 5.314, 23.681], [10.263, 1.017, 19.817], [5.01, 6.766, 17.134], [1.58, 6.427, 23.966], [3.168, 1.284, 19.301], [7.092, 8.019, 16.466], [4.608, 3.657, 21.348], [8.581, 7.796, 25.439], [8.58, 10.238, 25.498], [6.541, 1.081, 17.708], [1.978, 6.448, 17.447], [1.044, 2.365, 17.911], [10.331, 2.589, 23.488], [6.976, 7.535, 21.352], [9.511, 9.715, 19.855], [3.372, 0.905, 17.438], [9.434, 3.5, 19.117], [5.082, 1.178, 23.968], [3.332, 7.84, 23.484], [1.58, 4.987, 25.494], [5.08, 4.987, 25.495], [-0.088, 6.308, 20.878], [1.58, 1.177, 23.97], [8.582, 2.546, 25.443], [0.124, 8.309, 20.451], [10.231, 4.41, 16.662], [8.577, 4.987, 25.497], [6.829, 5.313, 23.681], [9.934, 6.228, 18.919], [6.834, 7.842, 23.483], [1.58, 7.795, 25.437], [6.833, 0.065, 23.68], [1.581, 10.236, 25.496], [3.405, 7.611, 21.362], [10.329, 3.841, 25.072], [7.425, 2.895, 14.885], [5.617, 4.215, 13.438], [6.395, 2.161, 19.709], [8.582, 1.178, 23.971], [10.328, 5.313, 23.683], [8.207, 0.381, 13.76], [10.163, 1.659, 15.892], [2.621, 3.172, 13.006], [8.396, 1.432, 15.292], [7.194, 4.516, 20.996], [1.17, 8.652, 15.487], [1.789, 6.547, 21.732], [5.345, 4.826, 18.977], [3.255, 1.714, 13.866], [2.602, 4.876, 19.599], [3.301, 5.655, 18.295], [0.418, 10.088, 14.606], [9.977, 2.954, 17.626], [0.919, 5.731, 15.992], [6.289, 6.555, 14.51], [8.45, 1.43, 21.76], [4.869, 10.034, 17.657], [-0.036, 7.304, 16.006], [7.173, 10.315, 19.132], [2.007, 5.131, 14.746], [7.214, 0.173, 16.042], [5.869, 3.797, 20.268], [0.134, 4.276, 21.043], [2.828, 9.411, 20.99], [3.973, 7.211, 19.258], [5.162, 6.646, 21.817], [6.273, 6.038, 16.099], [1.596, 10.129, 16.833]]}, "run_times": ["melt and quench of 2 cells with the learned potential PET-MAD, 64 runs (172 atoms): 3,094 to 6,171 s each on 4 vCPUs (AMD EPYC, Intel Xeon).", "r²SCAN relaxation, 128 runs (172 atoms): 133 to 1,219 s each on 16 vCPUs (AMD EPYC, Intel Xeon).", "HSE06 single point, 4 runs (172 atoms): 680 to 1,584 s each on 16 vCPUs (AMD EPYC, Intel Xeon)."]}